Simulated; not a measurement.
{"formula": "Ca4AgAu3", "space_group": "I4/mmm", "property": "relaxed structure and formation energy", "method": {"name": "r²SCAN", "program": "dft", "known_error": "On alloys and other crystals with few anions or none in our tests, it missed measured formation enthalpies by 0.05 eV per atom and volumes by 1.5% on average. Its competing phases and elements may have used any of our builds. Put on one zero, their energies agreed within 0.13 meV per atom in nine of ten, but about one magnetic run in fifty ended in another state."}, "notes": ["A learned potential took the relaxation's first steps, and DFT finished it. No distortion of lower symmetry was looked for, except any that an order of spins or orbitals brings, so the crystal may be unstable against one.", "The values with spin–orbit coupling rest on a further run, with no atom moved. All the others leave it out.", "The hull is built from a list of measured and predicted phases of these elements, in the same method. Most of those were relaxed by a learned potential and then loosely by DFT, which in a few left the potential's cell as it was.", "In our tests the cohesive energies of 22 transition metals missed by 0.4 eV per atom on average, and a compound carries its elements' errors in proportion.", "The states at the Fermi level are averaged over about 0.1 eV.", "A label such as Au1 counts that element's sites, in the structure's order.", "The formation energy is relative to fcc Ca, fcc Ag and fcc Au."], "values": {"formation_energy_eV_per_atom": -0.684, "energy_above_hull_meV_per_atom": 35, "cohesive_energy_eV_per_atom": 3.37, "band_gap_eV": 0.0, "states_at_fermi_level_per_eV_per_atom": 0.71, "unenhanced_sommerfeld_coefficient_mJ_per_K2_per_mol_of_atoms": 1.66, "density_g_per_cm3": 7.51, "volume_Å3_per_atom": 23.74, "magnetic_order": "none", "formation_energy_with_spin_orbit_eV_per_atom": -0.694, "band_gap_with_spin_orbit_eV": 0.0, "states_at_fermi_level_with_spin_orbit_per_eV_per_atom": 0.64, "dimensions_of_bonding": 3, "is_polar": false, "nearest_neighbours_Å": {"Ca–Au": 3.09, "Ca–Ag": 3.15}, "neighbours": {"Ca": "6 Au (2 at 3.09 and 4 at 3.15 Å), 2 Ag at 3.15 Å and 6 Ca (1 at 3.56, 4 at 3.62 and 1 at 3.69 Å)", "Ag": "8 Ca at 3.15 Å and 6 Au (2 at 3.57 and 4 at 3.62 Å)", "Au1": "8 Ca at 3.15 Å and 4 Ag at 3.62 Å", "Au2": "8 Ca (4 at 3.09 and 4 at 3.15 Å) and 1 Ag at 3.57 Å"}, "shortest_distances_of_other_pairs_Å": {"Au–Au": 3.62}, "lowest_mixture_of_other_formulas": [{"formula": "Ca2AgAu", "space_group": "Pmc2_1", "share_of_atoms": 0.5, "formation_energy_eV_per_atom": -0.586, "structure_is_from": "OQMD"}, {"formula": "CaAu", "space_group": "P2_1/m", "share_of_atoms": 0.5, "formation_energy_eV_per_atom": -0.853, "structure_is_by_analogy": true}], "energy_above_that_mixture_meV_per_atom": 35}, "structure": {"cell": {"a": 5.118, "c": 14.5}, "sites": [["Ca", "8g", 0, 0.5, 0.1272], ["Ag", "2a", 0, 0, 0], ["Au", "2b", 0, 0, 0.5], ["Au", "4e", 0, 0, 0.2463]], "relaxed_in": "r²SCAN", "before_relaxation": {"source": "a calculated one from the Alexandria database", "space_group": "I4/mmm", "cell": {"a": 5.16, "c": 14.67}, "sites": [["Ca", "8g", 0, 0.5, 0.127], ["Ag", "2a", 0, 0, 0], ["Au", "2b", 0, 0, 0.5], ["Au", "4e", 0, 0, 0.2469]]}}, "notes_on_the_results": {"notes": ["Another structure of this formula, one from Alexandria in space group Pmm2, lies 31 meV per atom below the crystal. That structure has a formation energy of −0.715 eV per atom and 25.5 Å³ per atom, and is listed with 8 atoms in its primitive cell. On its own mesh of k-points, that structure's gap is zero in r²SCAN.", "No lower state came from starting with parallel or opposed spins."]}, "run_times": {"relaxation_and_ground_state": ["The learned potential PET-MAD, first guess at the structure, which DFT may not use (8 atoms): 11 s on 4 vCPUs (AMD EPYC).", "r²SCAN single point, 11 runs: from 9 s (8 atoms, 200 k-points, light settings) to 45 s (16 atoms, 100 k-points, spin-polarised, light settings) on 4 vCPUs (Intel Xeon), summing to 4.2 min.", "r²SCAN relaxation (8 atoms, 200 k-points, 4 steps): 23 s on 4 vCPUs (Intel Xeon).", "r²SCAN relaxation (8 atoms, 512 k-points, 4 steps): 10 s on 16 vCPUs (Intel Xeon).", "r²SCAN single point with band energies (8 atoms, 243 k-points, bands at 128 k-points): 14 s on 16 vCPUs (Intel Xeon).", "r²SCAN single point with density of states (8 atoms, 147 k-points, 1,176-point k-mesh for the density of states): 29 s on 4 vCPUs (Intel Xeon).", "r²SCAN+SOC single point with density of states (8 atoms, 147 k-points, 1,176-point k-mesh for the density of states): 23 s on 16 vCPUs (Intel Xeon).", "Together these used 34 vCPU-minutes."]}}